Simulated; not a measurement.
{"formula": "Mn3Ga", "space_group": "P6_3/mmc", "property": "surface energy and work function", "of": {"face": "(0 0 0 1)", "termination": "Mn3Ga, with Mn3Ga at 2.20 Å beneath it as cut"}, "method": {"name": "r²SCAN on a slab", "program": "dft", "known_error": "In our r²SCAN tests on four faces of Fe and Ni, work functions were 0.25 to 1.0 eV too low, and Fe's mean surface energy matched measurement; other magnets' are untested."}, "notes": ["The slab was started in the crystal's magnetic order, and no other was tried at the face.", "The surface stress is rough: in our test on one face of a metal, it went from 0.8 to 1.9 N/m with the mesh and the thickness.", "The moments are sizes, for each element's outermost atoms, however deep those lie. Each is within a sphere whose radius is about 0.4 of its atom's shortest bond, so a change in that bond at the face changes the value by that alone.", "The cut breaks 22.7 Mn–Ga (2.69 to 2.78 Å) and 22.7 Mn–Mn (2.68 to 2.80 Å) bonds per nm², for the two new faces together.", "The slab is bare and stoichiometric. A learned potential (PET-OMat) chose its cut and starting positions, from which r²SCAN relaxed it. A reconstruction may have been missed, and no other thickness was tried.", "The remaining notes are on the crystal's structure and ground state.", "r²SCAN can give a metal moments that are too large, or that the real one lacks, and can choose the wrong order.", "r²SCAN's large moments on Mn made several metals' volumes over 5% too large in our tests."], "caution": "The crystal's structure or ground state is in some doubt; see the notes after the results.", "values": {"surface_energy_J_per_m2": 1.39, "work_function_eV": 4.31, "tensile_surface_stress_averaged_over_directions_N_per_m": 1.2, "outer_atoms_move_out_from_slab_middle_A": {"Mn": 0.04, "Ga": 0.09}, "moment_within_spheres_of_topmost_atoms_μB": {"Mn": 4.03}, "their_moment_within_spheres_in_the_crystal_μB": {"Mn": 3.74}}, "structure": {"cell": {"a": 5.526, "c": 4.394}, "sites": [["Mn", "6h", 0.8334, 0.6668, 0.25], ["Ga", "2c", "1/3", "2/3", 0.25]], "relaxed_in": "r²SCAN", "starting_structure": "a calculated one from the Materials Project", "slab": {"atoms": 24, "thickness_A": 13.2, "surface_cell": {"a": 5.46, "b": 5.46, "gamma": 117.7}}}, "ground_state": {"method": "r²SCAN", "program": "dft", "energy_above_hull_meV_per_atom": 0, "magnetic_order": "ferrimagnetic"}, "notes_on_the_results": {"notes": ["The remaining notes are on the crystal's structure and ground state.", "A non-collinear magnetic order, of which none was calculated, is likely to be lower.", "In its magnetic order, a distortion strains the crystal by up to 2.4% and shifts atoms by up to 0.09 Å, which is averaged out in the structure that is given."]}, "run_times": {"this_property": ["The learned potential PET-OMat, first guess at the structure, which DFT may not use (8 atoms): 6 s on 4 vCPUs (AMD EPYC).", "The learned potential PET-OMat, screening and relaxations of candidate slabs, 3 runs (at most 96 atoms): from 18 s (1 face) to 2.1 min (12 faces) on 16 vCPUs, summing to 3.2 min.", "r²SCAN relaxation in a fixed cell, 3 runs (spin-polarised, cell with vacuum): from 5.6 min (24 atoms, 49 k-points, 4 steps) to 22 min (32 atoms, 42 k-points, 6 steps) on 16 vCPUs, summing to 34 min.", "r²SCAN single point, 6 runs (spin-polarised): from 85 s (24 atoms, 100 k-points, cell with vacuum) to 24 min (32 atoms, 80 k-points, cell with vacuum) on 16 vCPUs, summing to 33 min.", "Together these used 19 vCPU-hours.", "These runs were for 3 cuts of its faces together."]}}